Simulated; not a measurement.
{"formula": "InMo3Se3", "space_group": "P6_3/m", "property": "plasma frequency and Fermi velocity", "method": {"name": "r²SCAN", "program": "The DFT code and BoltzTraP2 26.3.1", "known_error": "In our tests on 28 metals, its plasma frequencies missed the measured ones by 13% in the median and were mostly too high, most of all in the magnets Fe and FeSn, at 1.7 and 2.6 times the measured."}, "caution": "Some of these results are doubtful; see the notes after them.", "structure": {"cell": {"a": 9.049, "c": 4.494}, "sites": [["In", "2c", "1/3", "2/3", 0.25], ["Mo", "6h", 0.0324, 0.182, 0.25], ["Se", "6h", 0.3642, 0.2972, 0.25]], "relaxed_in": "r²SCAN", "starting_structure": "a calculated one from the Materials Project"}, "values": {"plasma_frequency_eV": null, "rms_fermi_velocity_1e5_m_per_s": null, "resistivity_times_mean_free_path_1e-16_ohm_m2": null}, "ground_state": {"method": "r²SCAN", "program": "dft", "energy_above_hull_meV_per_atom": 0, "magnetic_order": "none"}, "notes_on_the_results": {"notes": ["The sums over the Fermi surface are at 300 K, without spin–orbit coupling. The plasma frequency is Drude's, unscreened. All electrons are taken to have one mean free path λ, which isn't calculated. Correlations that make electrons heavier are left out. The figures below failed a check, so they are only a guide, and aren't given as values.", "The plasma frequency is 0.15 eV in the ab plane and 2.04 along c, with a root mean square of 1.18. The root-mean-square velocity is 5.80 × 10⁵ m/s. On their own k-mesh, these sums have 0.036 states per eV and atom at the Fermi level.", "The resistivity times λ is 5200 × 10⁻¹⁶ Ω m² in the ab plane and 81.9 along c, with a harmonic mean of 238. A product of over 999 isn't given as a value, since it is only rough, and the k-mesh's noise can make it far too low.", "With under 0.02 states per eV and atom at the Fermi level the sums are unsure, since the k-meshes may miss or misjudge such small pockets of carriers.", "These figures aren't settled: between the two densest k-meshes that were used, the lowest, the middle and the highest plasma frequency differ by 0.00, 0.00 and 0.38 eV, and their root mean square by 18%.", "A plasma frequency under 0.2 eV may be mostly the k-mesh's noise.", "These figures fail our check of the slopes at some points, where the interpolated ones are about 31% too shallow.", "The remaining notes are on the crystal's structure and ground state.", "The ground state's bands, in r²SCAN, touch or overlap only slightly, and that functional can close a real gap."]}, "run_times": {"this_property": ["r²SCAN single point with band energies (14 atoms, 112 k-points, bands at 30 k-points): 18 s on 4 vCPUs (AMD EPYC).", "r²SCAN single point with band energies, 23 runs (14 atoms, 112 k-points): from 15 s (bands at 96 k-points) to 2.4 min (bands at 1,280 k-points) on 16 vCPUs, summing to 21 min.", "BoltzTraP2, band interpolation and Boltzmann transport, 5 runs (14 atoms, 3 bands): from 2 s (30 irreducible k-points) to 12 s (1,428 irreducible k-points) on 4 vCPUs, summing to 23 s.", "BoltzTraP2, band interpolation and Boltzmann transport, 2 runs (14 atoms, 3 bands): 74 s (4,089 irreducible k-points) and 10 min (11,521 irreducible k-points) on 32 vCPUs (AMD EPYC).", "Together these used 12 vCPU-hours."]}}